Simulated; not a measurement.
{"formula": "RbCl", "space_group": "Pm-3m", "property": "band gap", "method": {"name": "HSE06, without phonons or spin–orbit coupling, but for the values that name the coupling", "program": "dft"}, "values": {"band_gap_eV": 6.5, "gap_type": "indirect", "valence_top_at": "M", "conduction_bottom_at": "Γ", "least_direct_gap_eV": 6.59, "least_direct_gap_at": "Γ", "band_gap_with_spin_orbit_eV": 6.5}, "measured": ["Measured on RbCl (rocksalt, Fm-3m): band gap 8.2 eV (80 K, direct, Γ15(3/2)-Γ1 interband threshold, optical absorption).", "Measured on RbCl (NaCl type, Fm-3m): band gap 8.2 eV.", "Measured on RbCl (Fm-3m): band gap 8.29 eV."], "structure": {"cell": {"a": 3.886}, "sites": [["Rb", "1a", 0, 0, 0], ["Cl", "1b", 0.5, 0.5, 0.5]], "relaxed_in": "r²SCAN+rVV10", "starting_structure": "a calculated one from the Materials Project"}, "ground_state": {"method": "r²SCAN+rVV10", "program": "dft", "energy_above_hull_meV_per_atom": 0, "band_gap_eV": 5.86, "magnetic_order": "none"}, "notes_on_the_results": {"notes": ["Spin–orbit coupling doesn't change the gap in r²SCAN on this structure, and so is taken not to change HSE06's."], "on_the_method": {"known_error": "In our tests on 19 halides to which it gave over 6 eV, HSE06 was 2 eV narrower than the measured gap on average."}}, "run_times": {"this_property": ["HSE06 single point with band energies (2 atoms, 5×5×5 k-mesh, bands at 2 k-points): 7 s on 16 vCPUs (AMD EPYC).", "r²SCAN single point, 2 runs (2 atoms): 4 s (686 k-points) and 5 s (256 k-points) on 4 vCPUs.", "r²SCAN single point with band energies, 2 runs (2 atoms, 256 k-points): 3 s (bands at 6 k-points) and 5 s (bands at 45 k-points) on 4 vCPUs.", "r²SCAN+SOC single point with band energies (2 atoms, 256 k-points, with a search for the band edges over many further k-points): 5 s on 4 vCPUs (AMD EPYC).", "Together these used 3.3 vCPU-minutes.", "Of these, the runs added for a study of the band edges with spin–orbit coupling (methods run: r²SCAN, r²SCAN+SOC) used 88 vCPU-seconds.", "A calculation may also rest on runs that weren't added for it."]}}